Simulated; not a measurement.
{"formula": "TiH2", "space_group": "Fm-3m", "property": "relaxed structure and ground state", "method": {"name": "r²SCAN+D4", "program": "dft", "in_general": "The crystal is relaxed with density functional theory in a plane-wave PAW code, using r²SCAN+D4, with spin. That is r²SCAN, a meta-GGA functional, with the D4 correction for dispersion forces. DFT starts from a learned potential's guess (PET-MAD or PET-OMat) where that lies near the starting structure, and from the starting structure too where the guess goes far. A few collinear magnetic orders are tried wherever a moment survives, and the relaxation keeps the starting symmetry unless such an order lowers it. All this is at 0 K, for perfectly ordered crystals, without zero-point energy, spin–orbit coupling or a Hubbard U. D4 adds an attraction between pairs of atoms, whose strength goes by their elements, their numbers of neighbours and their estimated charges, and a term for triples. For many elements the pairs' strength can change abruptly with the number of neighbours, which put steps of up to 40 meV per atom in the energies of their measured crystals as we scaled the cells. Such steps turned up with Be, Na, Mg, K, Ca, Cr, Mn, Fe, Co, Ni, Rb, Sr, Tc, Ru, Pd, In, Sn, Cs, Ba, Eu, Re, Os, Tl and Pb, though seldom with some of them. Smaller ones, of up to about 7 meV per atom, also turned up with some of the other elements, most often Mo and W."}, "caution": "Some of these results are doubtful; see the notes after them.", "structure": {"cell": {"a": 4.39}, "sites": [["Ti", "4a", 0, 0, 0], ["H", "8c", 0.25, 0.25, 0.25]], "relaxed_in": "r²SCAN+D4", "starting_structure": "a calculated one from the Materials Project", "before_relaxation": {"space_group": "Fm-3m", "cell": {"a": 4.409}, "sites": [["Ti", "4a", 0, 0, 0], ["H", "8c", 0.25, 0.25, 0.25]]}}, "values": {"volume_Å3_per_atom": 7.05, "density_g_per_cm3": 3.92, "formation_energy_eV_per_atom": -0.588, "band_gap_eV": 0.0, "magnetic_order": "ferromagnetic", "net_spin_moment_μB_per_formula_unit": 0.21, "largest_atomic_spin_moment_μB": 0.13}, "measured": ["Measured at an unlisted temperature, in space group I4/mmm: a = 3.193 Å and c = 4.267 Å (Yakel, Acta Crystallographica 11, 46, 1958; COD 2310984). That crystal had deuterium in place of hydrogen. The relaxed volume is 2.8% smaller. The relaxed crystal is more symmetric than the measured one: its cell's shape differs by strains of up to 3.8%."], "notes_on_the_results": {"notes": ["Relaxed TiH₂: space group Fm-3m, 3 atoms in the primitive cell, 7.05 Å³ per atom, 3.92 g/cm³", "Neighbours: Ti has 8 H at 1.90 Å and 12 Ti at 3.10 Å [TiH₈ cube]. H has 4 Ti at 1.90 Å.", "Formation energy: −0.588 eV per atom, from ω-Ti (space group P6/mmm; r²SCAN+D4 puts this form 18 meV per atom lower than hcp Ti) and H₂ molecules.", "Magnetism: undecided, since the lowest states are too close to rank with confidence. The results here are for one of them, which is ferromagnetic, with a net moment of 0.21 μB per formula unit (μ₀M = 0.118 T). The moments within atomic spheres, whose radii are about 0.4 of each atom's shortest bond and so grow with it, are Ti 0.13 μB. DFT often gives a metal weak moments that the real one lacks, so these may not be real.", "This is the lowest state found from four collinear starts. On the structure relaxed from parallel spins, rougher runs with fewer k-points give the states these energies in meV per Ti: parallel, 0; no moments, +4.9. With each relaxed and with the full k-points, the best other state lies 2.0 meV per Ti higher.", "Band gap (r²SCAN+D4): none, so it is a metal. The density of states at the Fermi level, averaged over about 0.1 eV, is 0.50 per eV per atom. Its spin polarisation is 10%, in favour of the majority spin."]}, "run_times": {"this_calculation": ["The learned potential PET-MAD, first guess at the structure, which DFT may not use (3 atoms): 11 s on 4 vCPUs (AMD EPYC).", "r²SCAN+D4 single point, 7 runs: from 2 s (3 atoms, 432 k-points, spin-polarised) to 3 s (6 atoms, 864 k-points, spin-polarised, light settings) on 4 vCPUs (AMD EPYC), summing to 15 s.", "r²SCAN+D4 relaxation, 3 runs (3 atoms, 5 steps): from 4 s (12×12×12 k-mesh, spin-polarised) to 7 s (21×21×21 k-mesh, spin-polarised) on 4 vCPUs (AMD EPYC), summing to 15 s.", "r²SCAN+D4 single point with band energies (3 atoms, 21×21×21 k-mesh, bands at 298 k-points, spin-polarised): 4 s on 4 vCPUs (AMD EPYC).", "Together these used 3.0 vCPU-minutes."]}}